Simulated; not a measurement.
{"property": "formation energy and charge levels of a defect in a 2D semiconductor or insulator", "host": "monolayer PtSe₂ (1T)", "formula": "PtSe2", "defect": "Fe on a site of Se", "symbol": "Fe_Se", "series": ["Atoms on a site of Se, in monolayer PtSe₂, with what is put in changing", "Monolayers with Fe on the site of an anion, with the host changing"], "method": "Plane-wave PAW DFT in our DFT code, on a free-standing monolayer that repeats only in its plane, with no symmetry and no vibrations. r²SCAN+rVV10 made 73 rough relaxations in a cell of 36 sites at one k-point, from different sites, remade bonds, random moves and net spins, and from the lowest neutral shapes among 120 relaxations in a learned potential. The search had no starts from the learned potential PET-MAD. In 3,051 other cases its starts gave a neutral form over 0.1 eV (4% of a typical gap) below the other first starts' in 1.0%, and such a form of another defect in 2.4%. That test covered only neutral states. r²SCAN+rVV10 relaxed the lowest few at each charge in the main cell of 75 sites at Γ, and HSE06, which has no dispersion here, relaxed the lowest few of those, and each charge's shape at the next. r²SCAN+rVV10 also tried HSE06's lowest. rev-vdW-DF2 relaxed only r²SCAN+rVV10's lowest, or failing that HSE06's. Each of these three functionals has its own lattice, which is held. Forces were brought under 0.025 eV/Å. The charges from −2 to +2 were tried. The screened hybrid is a single point on HSE06's structure. It is r²SCAN with a share of exact exchange that follows the sheet's calculated screening, from 6% at short range to 100% at long range. Spin–orbit coupling is only in the values that name it, which are single points with any moment along the normal. Each listed charge's lowest state in the main cell was tested by our DFT code's search for lower electronic states. A charged cell is corrected to a lone defect by our own form of the dielectric-slab correction (after Komsa and others, Phys. Rev. X 4, 031044), with r²SCAN+rVV10's static polarisabilities and the far atoms' potentials.", "lab_check_and_known_error": "This kind missed its lab check for levels, sites and ionisation energies, and passed it for the type of doping. The levels were measured by tunnelling in Mo and W dichalcogenides on substrates, while these sheets are free, and are themselves uncertain by 0.1 to 0.35 eV. With spin–orbit shifts added, HSE06's one-electron levels missed 21 measured depths by 0.30 eV on average (14% of the gap, against a mark of 10%), mostly by being shallower, and ordered 87% of clearly different pairs rightly. Its charge transition levels missed 12 by 0.29 eV (15%), the screened hybrid's by 0.27 (14%), and both ordered only 55% rightly. HSE06 had the measured type of doping in 24 of 26 cases, and the site, shape or spin in 10 of 14, some of them measured on thicker crystals, and two hosts' ionisation energies missed by 3% on average. Before doubtful measurements were set aside those were 25 of 29, 10 of 15 and, for three hosts, 6%. No formation energy was checked against a measurement. In r²SCAN+rVV10, and mostly in Mo and W dichalcogenides, a cell about twice as large moved formation energies and levels by 0.02 eV on average (under 1% of the mean energy or gap), though a shallow carrier's can move by 0.2. In that functional VASP repeated 49 formation energies to 0.02 eV on average (0.7% of their mean size), and 99 levels to under 0.01 eV (0.3% of the gap). In 59 cases from across this kind, a search with three times the starts found an HSE06 state that was over 0.1 eV lower (4% of a typical gap) at 10 of 195 charges, by up to 0.85 eV, though at none in a Mo or W dichalcogenide.", "definitions": "A defect counts as named while its guests stay near their sites and no other atom leaves its own by most of a bond. Other defects of the same atoms, such as swaps, weren't searched in full. Charge transition levels are thermodynamic, between the lowest shapes and spins found at each charge, and include the weakly screened energy of charging a sheet in vacuum. Of the band gaps, only the screened hybrid's and G₀W₀'s have that energy too, so a level just beyond another method's edge (a negative depth) can be inside a free sheet's gap. The screened hybrid's depths can be a few tenths of an eV too large, as its gap is mostly wider than G₀W₀'s and lacks spin–orbit coupling. A substrate or a dielectric would narrow the gap, and make donors and acceptors shallower. A carrier spreads over the cell if its mean weight on the outer half of the atoms is over 60% of that on all. A charge that is only such a carrier isn't counted, and a method that doesn't hold a charge has no value for its levels. A defect that is positive at mid-gap acts as a donor, and one that is negative as an acceptor, while a neutral one may still be a deep trap. There two charges are given where a level lies within 0.1 eV, and a neutral defect's spread carrier counts as given up. The screening length is 2π times the in-plane polarisability. One-electron levels are Kohn–Sham eigenvalues above that method's valence band, aligned by the far atoms with no charge correction. They're among the ten bands on either side of the last filled one, less those that spread over the cell. Without spin or spin–orbit coupling each holds two electrons. HSE06's solid reservoirs have r²SCAN+rVV10's cells, which are scaled to its own minimum unless they hold layers, chains or molecules. In a limit that is rich in one of the host's elements, the monolayer sets the other's, and no further compound is considered. A method in which the monolayer is unstable against its elements has no such limits. Heights count from the bent sheet, and nearest atoms are in Å from the defect's middle, with z along the normal. Moments are Hirshfeld's. A small v is a vacancy.", "notes": ["HSE06 suits metals poorly, so its formation energies that rest on metallic Pt are less sure, though the levels don't rest on that. In HSE06, r²SCAN+rVV10 and rev-vdW-DF2 that metal has a cohesion of about 4.9, 6.1 and 5.9 eV an atom.", "The functionals differ over magnetic metals, and HSE06 suits them least, so formation energies from metallic Fe are less sure, though the levels don't rest on that. In HSE06, r²SCAN+rVV10 and rev-vdW-DF2 that metal has 2.9, 2.6 and 2.1 μB, and a cohesion of 3.3, 4.9 and 5.0 eV an atom.", "Fe_Se(+1) has its Fe 0.12 Å from the site in r²SCAN+rVV10, from which rev-vdW-DF2 starts, against HSE06's 0.01.", "Fe_Se(0) has opposed moments in HSE06, which favours them, so it may be a broken-symmetry stand-in for the true spin state. Its largest moment is 3.3 μB there, and 2.9 in r²SCAN+rVV10.", "Fe_Se(-1) has another spin within 0.05 eV in HSE06, so its spin is undecided.", "Fe_Se(-2) fits the model of its charge poorly, so its correction is less sure.", "At the charge +2, HSE06 didn't hold a further hole at the defect."], "host_values": {"lattice_constants_Å": {"HSE06": [3.692], "r²SCAN+rVV10": [3.684], "rev-vdW-DF2": [3.719]}, "bonds_in_HSE06_Å": {"Pt–Se": [2.5]}, "band_gap_eV": {"HSE06": 1.98, "screened hybrid": 2.47, "r²SCAN+rVV10": 1.57, "rev-vdW-DF2": 1.3, "r²SCAN+rVV10 with spin–orbit coupling": 1.4, "G₀W₀ from r²SCAN, on HSE06's structure": 2.35}, "valence_band_from_the_vacuum_eV": {"HSE06": -6.13, "screened hybrid": -6.44, "r²SCAN+rVV10": -5.95, "rev-vdW-DF2": -5.86, "r²SCAN+rVV10 with spin–orbit coupling": -5.75}, "static_screening_length_in_r²SCAN+rVV10_Å": 45.9, "formation_energy_eV_per_formula_unit": {"HSE06": -1.55, "r²SCAN+rVV10": -1.06, "rev-vdW-DF2": -0.88}}, "formation_energy_when_neutral_eV": {"caution": "Some of these results are doubtful; see the notes after them.", "from bcc Fe and solid Se (P3_121)": {"HSE06": 1.82, "r²SCAN+rVV10": 2.41, "rev-vdW-DF2": 2.47}, "on the two limits": "They are lower bounds, since a guest's own compounds with the host's elements may form first, which can raise them by several eV.", "Pt-rich, with Fe from bcc Fe": {"HSE06": 1.04, "r²SCAN+rVV10": 1.88, "rev-vdW-DF2": 2.03}, "Se-rich, with Fe from bcc Fe": {"HSE06": 1.82, "r²SCAN+rVV10": 2.41, "rev-vdW-DF2": 2.47}, "notes_on_the_results": {"caution": ["The defect overlaps its images, so this value depends on the cell's size. In r²SCAN+rVV10 it moves by +0.20 eV from Γ to the zone's boundary."]}}, "charge_with_the_Fermi_level_at_mid_gap": {"HSE06": "0", "screened hybrid": "0", "r²SCAN+rVV10": "0", "rev-vdW-DF2": "0"}, "charges_stable_within_the_gap": {"HSE06": [1, 0, -1], "screened hybrid": [1, 0, -1]}, "charge_transition_levels": [{"transition": "(+1/0)", "from_the_vacuum_eV": {"HSE06": -5.56, "screened hybrid": -5.46, "r²SCAN+rVV10": -5.41, "rev-vdW-DF2": -5.52, "r²SCAN+rVV10 with spin–orbit coupling": -5.41}, "above_the_valence_band_eV": {"HSE06": 0.58, "screened hybrid": 0.98, "r²SCAN+rVV10": 0.54, "rev-vdW-DF2": 0.34, "r²SCAN+rVV10 with spin–orbit coupling": 0.34}, "below_the_conduction_band_eV": {"HSE06": 1.4, "screened hybrid": 1.5, "r²SCAN+rVV10": 1.03, "rev-vdW-DF2": 0.96, "r²SCAN+rVV10 with spin–orbit coupling": 1.06}}, {"transition": "(0/-1)", "from_the_vacuum_eV": {"HSE06": -4.62, "screened hybrid": -4.67, "r²SCAN+rVV10": -4.56, "rev-vdW-DF2": -4.41, "r²SCAN+rVV10 with spin–orbit coupling": -4.54}, "above_the_valence_band_eV": {"HSE06": 1.51, "screened hybrid": 1.78, "r²SCAN+rVV10": 1.39, "rev-vdW-DF2": 1.45, "r²SCAN+rVV10 with spin–orbit coupling": 1.22}, "below_the_conduction_band_eV": {"HSE06": 0.47, "screened hybrid": 0.7, "r²SCAN+rVV10": 0.18, "rev-vdW-DF2": -0.15, "r²SCAN+rVV10 with spin–orbit coupling": 0.18}}, {"transition": "(-1/-2)", "from_the_vacuum_eV": {"HSE06": -3.87, "screened hybrid": -3.67, "r²SCAN+rVV10": -3.6, "rev-vdW-DF2": -3.77, "r²SCAN+rVV10 with spin–orbit coupling": -3.57}, "above_the_valence_band_eV": {"HSE06": 2.26, "screened hybrid": 2.77, "r²SCAN+rVV10": 2.35, "rev-vdW-DF2": 2.1, "r²SCAN+rVV10 with spin–orbit coupling": 2.18}, "below_the_conduction_band_eV": {"HSE06": -0.28, "screened hybrid": -0.3, "r²SCAN+rVV10": -0.78, "rev-vdW-DF2": -0.79, "r²SCAN+rVV10 with spin–orbit coupling": -0.78}}], "agreement_of_the_methods": "HSE06, r²SCAN+rVV10 and rev-vdW-DF2 agree on the sign of the formation energy from the elements, and span 0.65 eV, or 26% of the largest. HSE06, screened hybrid, r²SCAN+rVV10 and rev-vdW-DF2 agree on its charge at mid-gap. From the vacuum, the 4 functionals' (+1/0) levels span 0.15 eV, or 8% of HSE06's gap. From the vacuum, the 4 functionals' (0/-1) levels span 0.26 eV, or 13% of HSE06's gap. From the vacuum, the 4 functionals' (-1/-2) levels span 0.27 eV, or 14% of HSE06's gap.", "states": [{"charge": 1, "method": "HSE06", "net_spin_μB": 3, "structure": "One Fe lies on a site of Se, with 3 Pt at 2.49 Å.", "largest_moments_μB": ["Fe 3.46", "Se -0.13", "Se -0.13", "Se -0.12"], "Bader_charges_e": ["Fe +0.79"], "one_electron_levels_in_the_gap_eV": {"HSE06": ["1.31 (×2): up, empty, 57% on Se, 33% on Pt, 10% on Fe", "1.70 (×2): down, empty, 40% on Se, 31% on Fe, 30% on Pt"], "r²SCAN+rVV10 with spin–orbit coupling": ["0.70: empty", "0.89: empty", "1.05: empty", "1.09: empty", "1.15: empty", "1.31: empty", "1.35: empty"]}, "charge_correction_eV": 0.77, "nearest_atoms": ["Fe 0.00 0.00 1.25", "Pt 0.00 -2.11 -0.07", "Pt -1.83 1.06 -0.06", "Pt 1.83 1.06 -0.07", "Se -1.84 -1.06 -1.36", "Se 1.84 -1.06 -1.37", "Se 0.00 2.13 -1.36", "Se -1.83 -3.15 1.28", "Se 1.83 -3.15 1.28", "Se 3.64 0.00 1.28", "Se 1.82 3.16 1.28", "Se -3.64 0.00 1.28", "Se -1.82 3.16 1.28"], "next_states_found": [{"higher_by_eV": {"HSE06": 0.69}, "net_spin_μB": 1, "structure": "One Fe lies 0.17 Å inwards from a site of Se, with 3 Pt at 2.46 Å. Its moments are opposed (a broken-symmetry state), so this isn't a true gap between multiplets."}]}, {"charge": 0, "method": "HSE06", "net_spin_μB": 2, "structure": "One Fe lies 0.12 Å inwards from a site of Se, with 3 Pt at 2.47 Å.", "largest_moments_μB": ["Fe 3.33", "Se -0.26", "Se -0.26", "Se -0.26", "Pt -0.09", "Pt -0.09", "Pt -0.09"], "Bader_charges_e": ["Fe +0.82"], "one_electron_levels_in_the_gap_eV": {"HSE06": ["0.11: up, filled, 73% on Se, 16% on Pt, 11% on Fe", "1.48 (×2): up, empty, 57% on Se, 33% on Pt, 9% on Fe"], "r²SCAN+rVV10 with spin–orbit coupling": ["0.62: filled", "0.99: empty", "1.16: empty"]}, "nearest_atoms": ["Fe 0.00 0.00 1.16", "Pt 0.00 -2.16 -0.04", "Pt -1.87 1.08 -0.04", "Pt 1.87 1.08 -0.04", "Se 1.83 -1.05 -1.30", "Se -1.83 -1.06 -1.30", "Se 0.00 2.11 -1.30", "Se 1.84 3.18 1.28", "Se -1.85 3.18 1.28", "Se 1.83 -3.19 1.28", "Se 3.68 0.01 1.28", "Se -1.84 -3.19 1.28", "Se -3.68 0.01 1.28"], "next_states_found": [{"higher_by_eV": {"HSE06": 0.14}, "net_spin_μB": 4, "structure": "One Fe lies 0.09 Å inwards and 0.05 Å sideways from a site of Se, with 3 Pt at 2.45 and 2.48 (×2) Å."}]}, {"charge": -1, "method": "HSE06", "net_spin_μB": 5, "structure": "One Fe lies 0.15 Å inwards from a site of Se, with 3 Pt at 2.46 Å.", "largest_moments_μB": ["Fe 3.77", "Pt 0.20", "Pt 0.20", "Pt 0.20", "Se 0.13", "Se 0.13", "Se 0.13"], "Bader_charges_e": ["Fe +0.91"], "one_electron_levels_in_the_gap_eV": {"HSE06": ["0.77 (×2): up, filled, 64% on Se, 29% on Pt, 8% on Fe", "0.14: down, filled, 76% on Se, 17% on Pt, 8% on Fe"], "r²SCAN+rVV10 with spin–orbit coupling": ["0.65: filled", "0.82: filled", "1.39: empty"]}, "charge_correction_eV": 0.69, "nearest_atoms": ["Fe 0.00 0.00 1.11", "Pt 0.00 -2.16 -0.06", "Pt 1.87 1.08 -0.07", "Pt -1.87 1.08 -0.07", "Se 1.83 -1.06 -1.32", "Se -1.83 -1.06 -1.32", "Se 0.00 2.11 -1.32", "Se 3.68 0.01 1.25", "Se -3.68 0.01 1.25", "Se -1.85 3.18 1.25", "Se 1.83 -3.19 1.25", "Se 1.85 3.18 1.25", "Se -1.83 -3.19 1.25"], "next_states_found": [{"higher_by_eV": {"HSE06": 0.04}, "net_spin_μB": 3, "structure": "One Fe lies 0.18 Å inwards and 0.06 Å sideways from a site of Se, with 3 Pt at 2.43 and 2.48 (×2) Å."}]}, {"charge": -2, "method": "HSE06", "net_spin_μB": 4, "structure": "One Fe lies 0.21 Å inwards from a site of Se, with 3 Pt at 2.46 Å.", "largest_moments_μB": ["Fe 3.55", "Pt 0.10", "Pt 0.10", "Pt 0.10"], "Bader_charges_e": ["Fe +0.89"], "one_electron_levels_in_the_gap_eV": {"HSE06": ["0.20: up, filled, 76% on Se, 17% on Pt, 7% on Fe", "0.91 (×2): up, filled, 64% on Se, 29% on Pt, 7% on Fe", "0.38: down, filled, 60% on Se, 24% on Fe, 16% on Pt", "0.54 (×2): down, filled, 70% on Se, 21% on Pt, 9% on Fe"], "r²SCAN+rVV10 with spin–orbit coupling": ["0.09: filled", "0.13: filled", "0.31: filled", "0.37: filled", "0.82: filled", "0.98: filled", "1.07: filled"]}, "charge_correction_eV": 2.92, "nearest_atoms": ["Fe 0.00 0.00 1.07", "Pt 0.00 -2.20 -0.02", "Pt 1.91 1.10 -0.01", "Pt -1.91 1.10 -0.01", "Se 1.81 -1.05 -1.25", "Se 0.00 2.10 -1.25", "Se -1.82 -1.04 -1.25", "Se -1.88 3.20 1.26", "Se 1.83 -3.22 1.26", "Se 3.71 0.03 1.26", "Se 1.87 3.20 1.26", "Se -1.84 -3.22 1.26", "Se -3.71 0.03 1.26"]}], "run_times": ["r²SCAN+rVV10 single point in our DFT code (36 atoms): 16 s on 4 vCPUs (AMD EPYC).", "r²SCAN+rVV10 rough relaxations of the search, up to eight in turn, in our DFT code, 17 runs (36 atoms): 53 to 2,249 s each on 4 vCPUs (AMD EPYC 9755).", "relaxations with a learned potential, and not DFT (36 atoms): 5 s on one shared H100.", "r²SCAN+rVV10 single point in our DFT code, 6 runs (75 atoms): 33 to 243 s each on 16 vCPUs (AMD EPYC, AMD EPYC 9755).", "r²SCAN+rVV10 relaxation in our DFT code, 11 runs (75 atoms): 169 to 403 s each on 16 vCPUs (AMD EPYC 9755, Intel Xeon 6975P-C).", "HSE06 single point in our DFT code (75 atoms): 15 s on one H200.", "HSE06 relaxation in our DFT code, 12 runs (75 atoms): 16 to 35 s each on one H100.", "HSE06 search for a lower electronic state in our DFT code, 4 runs (75 atoms): 33 to 49 s each on one H100.", "r²SCAN+rVV10 search for a lower electronic state in our DFT code, 4 runs (75 atoms): 309 to 510 s each on 16 vCPUs (AMD EPYC 9755, Intel Xeon 6975P-C).", "screened hybrid single point in our DFT code (75 atoms): 23 s on one H200.", "screened hybrid single point with a search for a lower electronic state in our DFT code, 4 runs (75 atoms): 81 to 118 s each on one H100.", "rev-vdW-DF2 single point in our DFT code (75 atoms): 21 s on 16 vCPUs (AMD EPYC).", "rev-vdW-DF2 relaxation with a search for a lower electronic state in our DFT code, 4 runs (75 atoms): 176 to 250 s each on 16 vCPUs (AMD EPYC 9755).", "r²SCAN+rVV10 spin–orbit single point in our DFT code (75 atoms): 12 s on one H100.", "r²SCAN+rVV10 spin–orbit single point with a search for a lower electronic state in our DFT code, 4 runs (75 atoms): 37 to 52 s each on one H100."]}